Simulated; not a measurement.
{"subject": "Diffusion of Cu along the Σ3 (111)[1-10] symmetric tilt boundary of Mo (bcc)", "series": ["Solutes and the host's own atoms diffusing along the Σ3 (111)[1-10] symmetric tilt boundary of Mo (bcc), in which the moving element changes", "Diffusion of Cu along grain boundaries of Mo (bcc), in which the boundary changes", "Diffusion of Cu along the Σ3 (111)[1-10] symmetric tilt boundary of metals, in which the host changes"], "method": "Plane-wave PAW r²SCAN, at a cutoff of 450 eV, with no spin–orbit coupling, zero-point energy, tunnelling or entropy. The periodic cell has 120 sites and one defect, 8.9 Å from its images. Its size is fixed, as are the atoms at its second boundary, 13.9 Å away. The perfect crystal's cell has 128 sites, and meshes that are about as dense. A learned potential proposed the defect's forms and the hops between them, some of several atoms at once, within about 4.5 Å of the boundary. An optimiser of ours then relaxed on r²SCAN's forces the forms that might be lowest, and the forms and saddles of the lowest routes, aiming at 0.03 eV/Å, on 6 k-points and with a Gaussian smearing of 0.25 eV. Those runs had no spin. Hops in which atoms pass from site to site in a ring round the cell were left out. Each relaxed hop was traced from end to end, in steps that move no atom by more than about 1 Å, so a short one may have no points but its ends and its top. No frequencies were calculated. Each energy is a single point on 30 k-points, with a search for lower electronic states, extrapolated from a smearing of 0.15 eV. There the program solves a few k-points and interpolates to the rest, and the search's trials take a coarser mesh. The other methods are such single points on r²SCAN's deciding structures, on 30 k-points, scaled to their own volume of Mo: PBEsol (360 eV, lengths × 0.9932) and RPBE (360 eV, lengths × 1.008). Lengths, charges and moments are r²SCAN's. A route is a chain of hops that carries Cu on without end, at least partly along the named direction, and its migration barrier is its highest point over that defect's lowest form. A guest and its vacancy or extra atom travel together, within about half the cell's width, so routes on which they part are left out. Each activation energy counts from the lowest state in its own cell, so where the boundary binds the mover it can have a higher one than the crystal and still carry more. An activation energy adds the cost of forming that defect from the lowest state of Cu in the same cell, with the host's atoms taken from or given to the perfect crystal.", "known_errors": "In random cases without a gap, a second search, twice as hard and on another potential, changed the easiest direction's value by 0.03 eV on average (2% of the mean value), and by over 0.1 eV in 4 of 32, and the other direction's by 0.02 eV on average (1% of the mean value), and by over 0.1 eV in 3 of 32. In tests, mostly of metals' grain boundaries, a new search in a cell of about twice the area changed the easiest direction's value by 0.15 eV on average (8% of the mean value), and by over 0.1 eV in 7 of 12, and the other direction's by 0.13 eV on average (6% of the mean value), and by over 0.1 eV in 3 of 11. One ordered boundary or interface at 0 K isn't a real one, which is more disordered and has many routes.", "lab_check": "This sort missed its lab check, of activation energies in metals. Differences between guests in one metal were off by 0.41 eV, or 148% of their measured size. Differences between metals' self-diffusion were off by 0.50 eV, or 54% of their measured size. Most guests' measurements are of the triple product, which includes segregation, and were compared with the route's top over the guest in the perfect crystal. The median of three of our higher-energy boundaries stood for a polycrystal. Each was taken in its easiest direction, though a real polycrystal needs the harder ones too.", "clean_boundary": {"method": "r²SCAN", "crystal": "bcc", "sigma": 3, "disorientation_deg": 60.0, "energy_J_m2": 2.026, "excess_volume_A": 0.26, "work_of_separation_J_m2": 4.41, "roomiest_hole_radius_A": 2.1, "roomiest_hole_radius_in_the_bulk_A": 1.76, "repeat_in_coincidence_cells": 1, "found_by": "A search of 2,861 trials on interatomic potentials, ranked by the learned PET-MAD, varied the grains' slide, the boundary's number of atoms and its repeat, at the crystal's composition. r²SCAN relaxed the lowest candidates, and this is the lowest of those that ended soundly, or the simplest that ties with it. Another form lies within 3% of its energy."}, "in_the_perfect_crystal": [{"defect": "Cu on a site", "searched": {"PET-MAD": {"starts": 5, "forms": 1}, "r²SCAN": {"forms": 1}}, "forms": [{"form": "A", "Cu": {"neighbours_A": {"Mo": [2.74, 2.74, 2.75, 2.75, 2.75, 2.75, 2.75, 2.75, 3.1, 3.1, 3.1, 3.1, 3.1, 3.1]}, "next_atom_beyond_those_A": 4.45, "Voronoi_volume_A3": 15.7, "from_the_nearest_Mo_site_A": 0.0, "Bader_charge_e": -0.36}, "over_the_lowest_form_eV": {"r²SCAN": 0.0}}], "lowest_form_over_the_lowest_state_of_Cu_here_eV": {"r²SCAN": 0.0, "PBEsol": 0.0, "RPBE": 0.0}}, {"defect": "Cu in place of Mo, with one Mo vacancy", "searched": {"PET-MAD": {"starts": 25, "forms": 7, "paths": 16}, "r²SCAN": {"forms": 2, "paths": 2, "further_tops_looked_at": 1}}, "forms": [{"form": "A", "Cu": {"neighbours_A": {"Mo": [2.71, 2.71, 2.71, 2.76, 2.76, 2.76, 2.85, 3.02, 3.02, 3.02, 3.17, 3.17, 3.17]}, "next_atom_beyond_those_A": 4.34, "Voronoi_volume_A3": 17.2, "from_the_nearest_Mo_site_A": 0.11, "Bader_charge_e": -0.36}, "emptiest_Mo_site_before_it_was_emptied": {"neighbours_A": {"Mo": [2.73, 2.73, 2.73, 2.73, 2.73, 2.73, 2.73, 2.73, 3.15, 3.15, 3.15, 3.15, 3.15, 3.15]}, "next_atom_beyond_those_A": 4.46, "Voronoi_volume_A3": 15.6}, "nearest_atom_to_that_site_now_A": 2.61, "Cu_to_that_A": 2.61, "over_the_lowest_form_eV": {"r²SCAN": 0.0}}, {"form": "B", "Cu": {"neighbours_A": {"Mo": [2.73, 2.73, 2.73, 2.73, 2.74, 2.74, 2.74, 2.75, 3.09, 3.09, 3.09, 3.09, 3.11]}, "next_atom_beyond_those_A": 4.43, "Voronoi_volume_A3": 15.9, "from_the_nearest_Mo_site_A": 0.0, "Bader_charge_e": -0.45}, "emptiest_Mo_site_before_it_was_emptied": {"neighbours_A": {"Mo": [2.73, 2.73, 2.73, 2.73, 2.73, 2.73, 2.73, 2.73, 3.15, 3.15, 3.15, 3.15, 3.15, 3.15]}, "next_atom_beyond_those_A": 4.46, "Voronoi_volume_A3": 15.6}, "nearest_atom_to_that_site_now_A": 2.71, "Cu_to_that_A": 3.15, "over_the_lowest_form_eV": {"r²SCAN": 0.34}}], "lowest_form_over_the_lowest_state_of_Cu_here_eV": {"r²SCAN": 2.88, "PBEsol": 2.83, "RPBE": 2.59}, "main_hops": [{"hop": 1, "between_forms": ["A", "A"], "atoms_that_move_A": [["Cu", 2.5]], "Cu_at_the_top": {"neighbours_A": {"Mo": [2.63, 2.63, 2.63, 2.63, 2.63, 2.63]}, "next_atom_beyond_those_A": 3.38, "Voronoi_volume_A3": 19.0, "Bader_charge_e": -0.28}, "top_over_its_two_ends_eV": {"r²SCAN": [0.58, 0.58]}, "top_over_the_lowest_form_eV": {"r²SCAN": 0.58}}, {"hop": 2, "between_forms": ["A", "B"], "atoms_that_move_A": [["Mo", 2.65]], "Mo_at_the_top": {"neighbours_A": {"Mo": [2.6, 2.61, 2.71, 2.71, 2.71], "Cu": [2.65]}, "next_atom_beyond_those_A": 3.18, "Voronoi_volume_A3": 19.1, "Bader_charge_e": 0.17}, "top_over_its_two_ends_eV": {"r²SCAN": [1.35, 1.01]}, "top_over_the_lowest_form_eV": {"r²SCAN": 1.35}}], "lowest_route_in_any_direction": {"hops_in_a_repeat": 5, "repeat_A": 2.74, "highest_hop": 2, "migration_barrier_eV": {"r²SCAN": 1.35, "PBEsol": 1.23, "RPBE": 1.21}}}, {"defect": "Cu as an interstitial, or on a site beside an interstitial Mo atom", "searched": {"PET-MAD": {"starts": 68, "forms": 6, "paths": 140}, "r²SCAN": {"forms": 2, "paths": 15, "further_tops_looked_at": 6}}, "forms": [{"form": "A", "Cu": {"neighbours_A": {"Mo": [2.21, 2.22, 2.22, 2.22, 2.8, 2.82, 2.82, 2.83]}, "next_atom_beyond_those_A": 3.63, "Voronoi_volume_A3": 12.6, "from_the_nearest_Mo_site_A": 1.75, "Bader_charge_e": -0.69}, "over_the_lowest_form_eV": {"r²SCAN": 0.0}}], "lowest_form_over_the_lowest_state_of_Cu_here_eV": {"r²SCAN": 5.48, "PBEsol": 5.53, "RPBE": 5.32}, "main_hops": [{"hop": 1, "between_forms": ["A", "A"], "atoms_that_move_A": [["Cu", 4.04]], "Cu_at_the_top": {"neighbours_A": {"Mo": [2.17, 2.19, 2.23, 2.43, 2.43, 2.74]}, "next_atom_beyond_those_A": 3.13, "Voronoi_volume_A3": 12.7, "Bader_charge_e": -0.72}, "top_over_its_two_ends_eV": {"r²SCAN": [0.13, 0.13]}, "top_over_the_lowest_form_eV": {"r²SCAN": 0.13}}], "lowest_route_in_any_direction": {"hops_in_a_repeat": 2, "repeat_A": 6.3, "highest_hop": 1, "migration_barrier_eV": {"r²SCAN": 0.13, "PBEsol": 0.13, "RPBE": 0.13}}}], "at_the_boundary": [{"defect": "Cu on a site", "searched": {"PET-MAD": {"starts": 25, "forms": 10}, "r²SCAN": {"forms": 2}}, "forms": [{"form": "A", "Cu": {"height_A": 1.38, "neighbours_A": {"Mo": [2.43, 2.47, 2.6, 2.61, 2.62, 2.8, 2.88, 2.89, 2.91, 2.92, 3.02]}, "next_atom_beyond_those_A": 4.04, "Voronoi_volume_A3": 14.6, "from_the_nearest_Mo_site_A": 0.17, "Bader_charge_e": -0.67}, "over_the_lowest_form_eV": {"r²SCAN": 0.0}}], "lowest_form_over_the_lowest_state_of_Cu_here_eV": {"r²SCAN": 0.0, "PBEsol": 0.0, "RPBE": 0.0}}, {"defect": "Cu in place of Mo, with one Mo vacancy", "not_calculated": "The learned potential put this defect's forms, and any routes that it found, over 1 eV above another's."}, {"defect": "Cu as an interstitial, or on a site beside an interstitial Mo atom", "searched": {"PET-MAD": {"starts": 212, "forms": 79, "paths": 914}, "r²SCAN": {"forms": 8, "paths": 6, "further_tops_looked_at": 10}}, "forms": [{"form": "A", "Cu": {"height_A": 2.71, "neighbours_A": {"Mo": [2.29, 2.29, 2.62, 2.62, 2.63, 2.79, 2.79, 2.83, 2.84, 2.89, 2.91]}, "next_atom_beyond_those_A": 3.84, "Voronoi_volume_A3": 13.4, "from_the_nearest_Mo_site_A": 0.8, "Bader_charge_e": -0.63}, "Mo_atom_farthest_off_a_site": {"height_A": 0.42, "neighbours_A": {"Cu": [2.29], "Mo": [2.5, 2.66, 2.66, 2.67, 2.75, 2.77, 2.77, 3.03, 3.03, 3.03]}, "next_atom_beyond_those_A": 3.42, "Voronoi_volume_A3": 14.4, "from_the_nearest_Mo_site_A": 1.51}, "Cu_to_that_A": 2.29, "host_atoms_well_off_their_sites": 4, "over_the_lowest_form_eV": {"r²SCAN": 0.0}}, {"form": "B", "Cu": {"height_A": 2.71, "neighbours_A": {"Mo": [2.63, 2.65, 2.67, 2.88, 2.89, 2.94, 2.95, 3.02, 3.03, 3.08, 3.12, 3.17, 3.21]}, "next_atom_beyond_those_A": 3.7, "Voronoi_volume_A3": 17.4, "from_the_nearest_Mo_site_A": 0.38, "Bader_charge_e": -0.34}, "Mo_atom_farthest_off_a_site": {"height_A": 0.41, "neighbours_A": {"Mo": [2.32, 2.51, 2.65, 2.67, 2.71, 2.73, 2.8, 2.88, 3.0, 3.02]}, "next_atom_beyond_those_A": 3.05, "Voronoi_volume_A3": 14.6, "from_the_nearest_Mo_site_A": 1.54}, "Cu_to_that_A": 3.7, "host_atoms_well_off_their_sites": 5, "over_the_lowest_form_eV": {"r²SCAN": 1.32}}], "lowest_form_over_the_lowest_state_of_Cu_here_eV": {"r²SCAN": 0.08, "PBEsol": 0.13, "RPBE": 0.13}, "main_hops": [{"hop": 1, "between_forms": ["A", "B"], "atoms_that_move_A": [["Cu", 2.4], ["Mo", 2.32]], "Cu_at_the_top": {"height_A": 2.67, "neighbours_A": {"Mo": [2.45, 2.54, 2.58, 2.62, 2.67, 2.75, 2.76, 2.9, 3.02]}, "next_atom_beyond_those_A": 3.48, "Voronoi_volume_A3": 16.4, "Bader_charge_e": -0.47}, "top_over_its_two_ends_eV": {"r²SCAN": [1.77, 0.45]}, "top_over_the_lowest_form_eV": {"r²SCAN": 1.77}}, {"hop": 2, "between_forms": ["B", "A"], "atoms_that_move_A": [["Cu", 2.47], ["Mo", 2.32]], "Cu_at_the_top": {"height_A": 2.75, "neighbours_A": {"Mo": [2.45, 2.53, 2.58, 2.62, 2.67, 2.73, 2.77, 2.9, 3.01]}, "next_atom_beyond_those_A": 3.48, "Voronoi_volume_A3": 16.4, "Bader_charge_e": -0.47}, "top_over_its_two_ends_eV": {"r²SCAN": [0.46, 1.78]}, "top_over_the_lowest_form_eV": {"r²SCAN": 1.78}}], "lowest_route_along_[1-10]": {"hops_in_a_repeat": 2, "repeat_A": {"[1-10]": 2.23, "[11-2]": 3.86}, "highest_hop": 2, "migration_barrier_eV": {"r²SCAN": 1.78, "PBEsol": 1.78, "RPBE": 1.57}}, "lowest_route_along_[11-2]": {"hops_in_a_repeat": 2, "repeat_A": {"[1-10]": 2.23, "[11-2]": 3.86}, "highest_hop": 2, "migration_barrier_eV": {"r²SCAN": 1.78, "PBEsol": 1.78, "RPBE": 1.57}}}], "result": {"in the perfect crystal": {"carried_in_r²SCAN_by": "Cu in place of Mo, with one Mo vacancy", "activation_energy_eV": {"r²SCAN": 4.23, "PBEsol": 4.05, "RPBE": 3.81}}, "along [1-10]": {"carried_in_r²SCAN_by": "Cu as an interstitial, or on a site beside an interstitial Mo atom", "activation_energy_eV": {"r²SCAN": 1.86, "PBEsol": 1.91, "RPBE": 1.69}}, "along [11-2]": {"carried_in_r²SCAN_by": "Cu as an interstitial, or on a site beside an interstitial Mo atom", "activation_energy_eV": {"r²SCAN": 1.86, "PBEsol": 1.91, "RPBE": 1.69}}, "segregation_energy_eV_negative_if_bound": {"r²SCAN": -1.08, "PBEsol": -0.98, "RPBE": -0.88}, "easiest_top_over_the_lowest_state_in_the_perfect_crystal_eV": {"r²SCAN": 0.78, "PBEsol": 0.93, "RPBE": 0.82}, "easiest_direction_less_the_perfect_crystal_eV": {"r²SCAN": -2.37, "PBEsol": -2.14, "RPBE": -2.11}, "agreement": "The methods agree on the sign. In r²SCAN, PBEsol and RPBE the activation energy is lower along the boundary. They span 0.26 eV, or 11% of the largest.", "with_the_segregation_energy_counted": {"about": "That difference plus the segregation energy is the change in the activation energy of the flux of Cu, while it's dilute and in equilibrium with the perfect crystal. A strongly bound one soon fills its sites, and then gains less.", "easiest_direction_less_the_perfect_crystal_eV": {"r²SCAN": -3.46, "PBEsol": -3.13, "RPBE": -2.99}, "agreement": "The methods agree on the sign. In r²SCAN, PBEsol and RPBE that flux has a lower activation energy along the boundary. They span 0.47 eV, or 14% of the largest."}, "log10_rates": {"about": "The common logarithm of (kT/h) exp(−E/kT), per second, with that activation energy as E. The prefactor is assumed, and entropies and correlation are left out, so it may be off by a few powers of ten.", "at_100_C": {"easiest direction": {"r²SCAN": -12.2, "PBEsol": -12.9, "RPBE": -9.9, "spread": 3.0}, "perfect crystal": {"r²SCAN": -44.2, "PBEsol": -41.8, "RPBE": -38.6, "spread": 5.6}}, "at_400_C": {"easiest direction": {"r²SCAN": -0.8, "PBEsol": -1.2, "RPBE": 0.5, "spread": 1.7}, "perfect crystal": {"r²SCAN": -18.5, "PBEsol": -17.2, "RPBE": -15.4, "spread": 3.1}}}}, "structures": {"of": "Cu as an interstitial, or on a site beside an interstitial Mo atom, at the boundary, relaxed in r²SCAN", "cell_A": [[8.9117, 0.0, 0.0], [4.4559, 7.7178, 0.0], [0.0, 0.0, 27.8113]], "boundary_at_z_A": 13.91, "symbols": "Mo Mo Mo Mo Mo Mo Mo Mo Mo Mo Mo Mo Mo Mo Mo Mo Mo Mo Mo Mo Mo Mo Mo Mo Mo Mo Mo Mo Mo Mo Mo Mo Mo Mo Mo Mo Mo Mo Mo Mo Mo Mo Mo Mo Mo Mo Mo Mo Mo Mo Mo Mo Mo Mo Mo Mo Mo Mo Mo Mo Mo Mo Mo Mo Mo Mo Mo Mo Mo Mo Mo Mo Mo Mo Mo Mo Mo Mo Mo Mo Mo Mo Mo Mo Mo Mo Mo Mo Mo Mo Mo Mo Mo Mo Mo Mo Mo Mo Mo Mo Mo Mo Mo Mo Mo Mo Mo Mo Mo Mo Mo Mo Mo Mo Mo Mo Mo Mo Mo Mo Cu", "lowest_form_A": [[3.34, 1.93, 0.01], [1.06, 0.78, 1.22], [5.52, 3.34, 1.92], [5.62, 3.09, 25.91], [1.17, 0.51, 26.6], [5.57, 5.79, 0.01], [3.29, 4.64, 1.22], [7.74, 7.2, 1.92], [7.85, 6.95, 25.91], [3.4, 4.37, 26.6], [7.8, 1.93, 0.01], [5.51, 0.78, 1.22], [9.97, 3.34, 1.92], [10.08, 3.09, 25.91], [5.63, 0.51, 26.6], [10.03, 5.79, 0.01], [7.74, 4.64, 1.22], [12.2, 7.2, 1.92], [12.31, 6.95, 25.91], [7.85, 4.37, 26.6], [3.29, 2.06, 2.84], [1.06, 0.76, 3.77], [5.52, 3.34, 4.65], [3.29, 2.05, 5.55], [1.07, 0.75, 6.47], [5.52, 3.32, 7.37], [3.3, 2.03, 8.27], [1.07, 0.74, 9.18], [5.52, 3.31, 10.07], [3.3, 2.02, 10.98], [1.08, 0.73, 11.91], [5.51, 3.28, 12.77], [3.31, 2.0, 13.75], [5.56, 3.29, 15.38], [1.08, 0.71, 14.66], [3.35, 1.92, 16.62], [5.63, 3.14, 17.86], [1.15, 0.55, 18.58], [3.39, 1.84, 19.49], [5.59, 3.1, 20.46], [1.17, 0.54, 21.33], [3.39, 1.82, 22.26], [5.62, 3.09, 23.17], [1.16, 0.53, 24.05], [3.4, 1.8, 24.99], [5.52, 5.92, 2.84], [3.29, 4.62, 3.77], [7.75, 7.2, 4.65], [5.52, 5.9, 5.56], [3.3, 4.61, 6.47], [7.75, 7.19, 7.37], [5.53, 5.89, 8.27], [3.3, 4.6, 9.18], [7.76, 7.18, 10.07], [5.53, 5.89, 10.98], [3.31, 4.58, 11.91], [7.76, 7.19, 12.78], [5.53, 5.88, 13.69], [7.77, 7.12, 15.4], [3.32, 4.57, 14.66], [5.54, 5.81, 16.61], [7.84, 6.97, 17.88], [3.38, 4.42, 18.58], [5.6, 5.7, 19.54], [7.85, 7.0, 20.47], [3.39, 4.39, 21.33], [5.62, 5.68, 22.26], [7.85, 6.96, 23.17], [3.39, 4.39, 24.05], [5.62, 5.66, 24.98], [7.74, 2.06, 2.84], [5.52, 0.76, 3.77], [9.98, 3.34, 4.65], [7.75, 2.04, 5.56], [5.52, 0.75, 6.47], [9.98, 3.32, 7.37], [7.76, 2.03, 8.27], [5.53, 0.74, 9.17], [9.99, 3.31, 10.07], [7.76, 2.02, 10.98], [5.53, 0.73, 11.91], [10.02, 3.28, 12.77], [7.76, 1.99, 13.7], [9.99, 3.29, 15.36], [5.62, -1.92, 16.62], [7.81, 1.86, 16.63], [10.05, 3.14, 17.84], [5.62, 0.55, 18.58], [7.85, 1.82, 19.54], [10.1, 3.1, 20.46], [5.62, 0.54, 21.33], [7.85, 1.81, 22.26], [10.09, 3.09, 23.17], [5.62, 0.53, 24.05], [7.85, 1.8, 24.98], [9.97, 5.92, 2.84], [7.75, 4.62, 3.77], [12.2, 7.2, 4.65], [9.98, 5.9, 5.56], [7.75, 4.61, 6.47], [12.21, 7.18, 7.37], [9.98, 5.89, 8.27], [7.76, 4.6, 9.16], [12.21, 7.17, 10.08], [9.99, 5.89, 10.98], [7.76, 4.59, 11.82], [12.22, 7.15, 12.8], [10.0, 8.43, 14.66], [12.23, 7.14, 15.39], [7.76, 4.58, 14.33], [10.01, 5.88, 13.69], [12.29, 6.99, 17.85], [7.85, 4.4, 18.91], [10.09, 5.7, 19.55], [12.3, 6.97, 20.44], [7.85, 4.39, 21.41], [10.09, 5.68, 22.26], [12.31, 6.96, 23.16], [7.85, 4.39, 24.06], [10.08, 5.66, 24.98], [7.8, 4.48, 16.62]], "top_of_the_easiest_route_A": [[3.34, 1.93, 0.01], [1.06, 0.78, 1.22], [5.52, 3.34, 1.92], [5.62, 3.09, 25.91], [1.17, 0.51, 26.6], [5.57, 5.79, 0.01], [3.29, 4.64, 1.22], [7.74, 7.2, 1.92], [7.85, 6.95, 25.91], [3.4, 4.37, 26.6], [7.8, 1.93, 0.01], [5.51, 0.78, 1.22], [9.97, 3.34, 1.92], [10.08, 3.09, 25.91], [5.63, 0.51, 26.6], [10.03, 5.79, 0.01], [7.74, 4.64, 1.22], [12.2, 7.2, 1.92], [12.31, 6.95, 25.91], [7.85, 4.37, 26.6], [3.29, 2.06, 2.84], [1.06, 0.76, 3.77], [5.52, 3.34, 4.65], [3.29, 2.04, 5.56], [1.06, 0.75, 6.47], [5.52, 3.32, 7.37], [3.29, 2.03, 8.27], [1.06, 0.74, 9.17], [5.52, 3.32, 10.07], [3.29, 2.02, 10.98], [1.06, 0.74, 11.91], [5.53, 3.3, 12.78], [3.27, 2.03, 13.69], [5.48, 3.39, 15.36], [1.12, 0.71, 14.62], [3.39, 1.89, 16.64], [5.54, 3.26, 17.9], [1.2, 0.56, 18.62], [3.37, 1.85, 19.56], [5.62, 3.12, 20.47], [1.16, 0.55, 21.33], [3.39, 1.82, 22.27], [5.62, 3.11, 23.17], [1.16, 0.53, 24.05], [3.4, 1.8, 24.98], [5.52, 5.92, 2.84], [3.29, 4.62, 3.77], [7.74, 7.19, 4.65], [5.52, 5.9, 5.56], [3.29, 4.61, 6.47], [7.75, 7.18, 7.37], [5.52, 5.89, 8.27], [3.3, 4.6, 9.17], [7.74, 7.16, 10.08], [5.52, 5.88, 10.98], [3.31, 4.59, 11.9], [7.73, 7.13, 12.77], [5.56, 5.89, 13.7], [7.8, 7.16, 15.38], [3.3, 4.57, 14.65], [5.63, 5.84, 16.61], [7.87, 7.01, 17.86], [3.38, 4.44, 18.61], [5.66, 5.72, 19.53], [7.82, 6.94, 20.47], [3.4, 4.41, 21.34], [5.62, 5.67, 22.27], [7.84, 6.95, 23.16], [3.39, 4.39, 24.05], [5.63, 5.66, 24.99], [7.74, 2.06, 2.84], [5.52, 0.76, 3.77], [9.97, 3.34, 4.65], [7.75, 2.04, 5.56], [5.52, 0.75, 6.47], [9.98, 3.32, 7.37], [7.75, 2.03, 8.27], [5.52, 0.74, 9.17], [9.98, 3.31, 10.08], [7.76, 2.02, 11.0], [5.53, 0.73, 11.83], [9.98, 3.3, 12.79], [7.76, 2.02, 13.81], [10.05, 3.34, 15.38], [5.59, -1.87, 16.62], [6.24, 1.13, 16.62], [10.17, 3.2, 17.87], [5.56, 0.52, 18.86], [7.85, 1.86, 19.44], [10.07, 3.12, 20.45], [5.63, 0.54, 21.41], [7.86, 1.82, 22.25], [10.08, 3.1, 23.16], [5.62, 0.53, 24.05], [7.86, 1.8, 24.98], [9.97, 5.92, 2.84], [7.75, 4.62, 3.77], [12.2, 7.19, 4.65], [9.98, 5.9, 5.56], [7.75, 4.61, 6.47], [12.2, 7.18, 7.37], [9.98, 5.89, 8.27], [7.75, 4.6, 9.18], [12.22, 7.16, 10.07], [9.98, 5.87, 10.98], [7.76, 4.57, 11.91], [12.22, 7.15, 12.77], [9.93, 8.41, 14.38], [12.27, 7.06, 15.34], [7.77, 4.59, 14.68], [9.98, 5.84, 13.68], [12.33, 6.95, 17.88], [7.86, 4.41, 18.54], [10.07, 5.67, 19.55], [12.32, 6.98, 20.47], [7.85, 4.38, 21.32], [10.08, 5.67, 22.27], [12.32, 6.95, 23.17], [7.85, 4.38, 24.05], [10.08, 5.66, 24.98], [8.64, 1.6, 16.66]]}, "run_times": ["search for forms and paths on the learned potential PET-MAD, 39 runs (120 to 129 atoms): 2 to 1,123 s each on 8 vCPUs (AMD EPYC, AMD EPYC 9755, Intel Xeon).", "search for forms and paths on the learned potential PET-MAD, 2 runs (119 to 121 atoms): 1,053 to 4,560 s each on 16 vCPUs (AMD EPYC).", "force constants on the learned potential PET-MAD, from which DFT's optimiser starts, 9 runs (120 to 121 atoms): 28 to 59 s each on 8 vCPUs (AMD EPYC, Intel Xeon).", "r²SCAN relaxations of forms, paths and saddles in the DFT code, 14 runs (120 to 121 atoms): 14 to 92 s each on one H100.", "r²SCAN single point, with a search for lower electronic states, in the DFT code, 12 runs (120 to 129 atoms): 35 to 48 s each on one H100.", "PBEsol stresses of the perfect crystal, for its lattice, in the DFT code (1 atoms): 5 s on 16 vCPUs (AMD EPYC).", "PBEsol single point, with a search for lower electronic states, in the DFT code, 10 runs (120 to 129 atoms): 21 to 28 s each on one H100.", "RPBE stresses of the perfect crystal, for its lattice, in the DFT code (1 atoms): 4 s on 16 vCPUs (AMD EPYC).", "RPBE single point, with a search for lower electronic states, in the DFT code, 10 runs (120 to 129 atoms): 14 to 32 s each on one H100.", "r²SCAN single point, with a search for lower electronic states, in the DFT code, 2 runs (120 to 128 atoms): 265 to 537 s each on 16 vCPUs (AMD EPYC).", "r²SCAN relaxations of forms, paths and saddles in the DFT code, 29 runs (127 to 129 atoms): 43 to 10,840 s each on 8 vCPUs (AMD EPYC, AMD EPYC 9755, Intel Xeon, Intel Xeon 6975P-C).", "PBEsol single point, with a search for lower electronic states, in the DFT code (128 atoms): 26 s on one H200.", "RPBE single point, with a search for lower electronic states, in the DFT code (128 atoms): 15 s on one H200."]}